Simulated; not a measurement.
{"formula": "WCr", "space_group": "Pm-3m", "property": "Bader charges", "method": {"name": "r²SCAN, with Bader's analysis of the density", "program": "our DFT code", "known_error": "In our tests on over 100 crystals, our DFT code's and VASP's mean charges of an element differed by 0.01 e in the median, and by about 0.3 e at most, in perchlorates, where our DFT code's match a calculation with all the electrons."}, "notes": ["A Bader charge is not an oxidation state: in a salt it's usually smaller, and in an alloy it also counts how the atoms share the space.", "Our own script averages the atoms' charges, and gives any maximum of the density on a bond between two like atoms of a non-metal or metalloid to those atoms.", "Electrons between the atoms, as in an electride, count as an atom's unless the density has a maximum there.", "The values leave out spin–orbit coupling.", "The remaining notes are on the crystal's structure and ground state.", "r²SCAN puts the magnetic metals Cr, Fe and Co too low in energy beside many of their compounds, so one that has been made can seem unstable, most of all where that element is among its competing phases."], "caution": "The crystal's structure or ground state is in some doubt; see the notes after the results.", "values": {"mean_charges_e": {"W": -0.24, "Cr": 0.24}, "mean_basin_volumes_Å3": {"W": 16.6, "Cr": 10.7}}, "structure": {"cell": {"a": 3.011}, "sites": [["W", "1a", 0, 0, 0], ["Cr", "1b", 0.5, 0.5, 0.5]], "relaxed_in": "r²SCAN", "starting_structure": "a calculated one from the Alexandria database"}, "ground_state": {"method": "r²SCAN", "program": "our DFT code", "energy_above_hull_meV_per_atom": 144, "magnetic_order": "ferromagnetic", "kind_of_order_is_decided_in_this_method": false}, "notes_on_the_results": {"notes": ["The remaining notes are on the crystal's structure and ground state.", "The magnetic order is undecided, since the lowest states are too close to rank with confidence. DFT often gives a metal weak moments that the real one lacks, so this one's may not be real."]}, "run_times": {"this_property": ["Our DFT code, r²SCAN single point with Bader charges (2 atoms, 8,788 k-points, spin-polarised): 19 s on 4 vCPUs (AMD EPYC)."]}}